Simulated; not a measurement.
{"formula": "ZrNb3Sn2C2", "space_group": "P3m1", "property": "optical response and colour of a metal", "method": {"name": "r²SCAN", "program": "dft", "known_error": "In our tests on 21 metals, its reflectance near 633 nm missed the measured one by 4 percentage points in the median, but by 19 to 28 in copper, TiN and AuAl₂, and in an earlier test by 38 in VN."}, "notes": ["The spectrum is that of independent particles, without local fields or spin–orbit coupling. The free electrons' damping isn't calculated, but taken as 0.1 eV. The transitions between bands are smeared by 0.1 eV, and their lifetimes, which would smooth peaks and dips, are left out.", "A reflectance is a flat surface's at normal incidence, and the colour is that of its mirror reflection in daylight. They and ε are means over polarisations. The film is free-standing and has that mean ε, and the sunlight is AM1.5G. The sphere is far smaller than the wavelength, and a value for a range is a mean over photon energy. The dip is the lowest clear local minimum from 390 to 750 nm, and its place is only rough.", "The lowest plasmon is taken as the first energy at which ε₁ rises through zero with an ε₂ under 2, or under 5 if that zero is sharp. The strongest peak of energy loss can lie far higher. Over 8 eV ε₁ often grazes zero, so the plasmon can be many eV wide, and another zero could have counted. Its energy hasn't been tested against measurement."], "structure": {"cell": {"a": 3.275, "c": 14.086}, "sites": [["Zr", "1a", 0, 0, 0], ["Nb", "1a", 0, 0, 0.3373], ["Nb", "1b", "1/3", "2/3", 0.4986], ["Nb", "1b", "1/3", "2/3", 0.8256], ["Sn", "1a", 0, 0, 0.6623], ["Sn", "1b", "1/3", "2/3", 0.1737], ["C", "1c", "2/3", "1/3", 0.4179], ["C", "1c", "2/3", "1/3", 0.9082]], "relaxed_in": "r²SCAN", "starting_structure": "a calculated one from the Open Quantum Materials Database"}, "values": {"unscreened_plasma_energy_of_free_electrons_eV": 4.84, "least_unscreened_plasma_energy_over_polarisations_eV": 2.94, "polarisation_of_plasmon_and_onset": "across c", "lowest_plasmon_eV": 17.92, "interband_onset_eV": null, "reflectance_percent": {"450 nm": 47, "550 nm": 45, "633 nm": 48, "650 nm": 50}, "permittivity_at_633_nm": {"ε1": 0.39, "ε2": 16}, "dip_in_reflectance": {"wavelength_nm": 530, "reflectance_percent": 44}, "interband_ε2": {"0.5 eV": 52, "0.75 eV": 46, "1 eV": 37, "1.25 eV": 26, "1.5 eV": 19, "2 eV": 16, "3 eV": 16, "5 eV": 13}, "colour_CIELAB": {"L*": 73, "a*": 3, "b*": -1, "C*": 3}, "sunlight_absorbed_by_an_opaque_piece_percent": 42, "daylight_through_a_10_nm_film_percent": 30, "width_of_hyperbolic_range_eV": 0.0, "absorption_of_a_small_sphere_in_water_um2_per_um3": {"400 to 700 nm": 14, "700 to 1350 nm": 5.8}, "mean_interband_ε2_from_800_to_2500_nm": 35}, "ground_state": {"method": "r²SCAN", "program": "dft", "energy_above_hull_meV_per_atom": 8, "magnetic_order": "none"}, "notes_on_the_results": {"notes": ["The free electrons' plasma energy is 4.84 eV (5.5 across c and 2.9 along c). The plasmon is given for light polarised across c, where the crystal conducts best. That polarisation's ε₁ first rises through zero at 1.93 eV, but with an ε₂ of 12 that is too damped to count as a plasmon. The lowest zero that is sharp, or has little loss, is the plasmon at 17.92 eV.", "For light polarised across c, the ε₂ of the transitions between bands is already over 1 at 0.3 eV, the lowest energy that is looked at, so no onset is given. A clear window, in which it stays under 1 just above the plasmon, is looked for only where the plasmon lies under 5 eV.", "At 633 nm, by axis, ε is 0.50 + 12i across c and 0.16 + 25i along c. Depending on the polarisation, it reflects 44% across c and 57% along c, a contrast of 13 points.", "The absorption of a small sphere of it in water has no strong, clear peak between 0.5 and 5 eV, but rises to 38 μm² per μm³ by 5 eV. The sphere's plasmon needs ε₁ near −3.5 and a small ε₂.", "From 4.53 eV to 5.26 eV, ε₁ is negative for one polarisation and positive for another, and that is the widest of several such stretches. But to count as hyperbolic it has to be larger in size than ε₂ in both, and no such range is 0.05 eV wide. Within that stretch it comes nearest at 4.76 eV, where ε is −2.2 + 13i across c and 4.8 + 13i along c."]}, "run_times": {"this_property": ["r²SCAN single point with independent-particle optics (8 atoms, 441 k-points, 105 bands, k·p interpolation between the k-points): 79 s on 4 vCPUs (AMD EPYC)."]}}